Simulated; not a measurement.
{"formula": "MgCrSi4O10", "space_group": "P4/ncc", "property": "effective masses", "method": {"name": "r²SCAN+U without spin–orbit coupling or phonons, as the bare bands' conductivity masses, averaged over each edge's carriers at 300 K", "program": "The DFT code and BoltzTraP2 26.3.1"}, "notes": ["A carrier's mass is the harmonic mean over directions.", "The distance to the next band is the least at one k-point, among the states within 0.1 eV of the edge.", "The moments are held in their order, which a real crystal may have lost at 300 K. Another order, even of nearly the same energy, can halve or double a heavy mass.", "Values are capped at 50 mₑ. A heavier mass is only rough, and the interpolation's noise can make it far too light.", "These masses can depend strongly on the U, and with the same U two codes differed by a quarter in one of our tests. Real carriers in such a crystal may hop as small polarons, which are left out.", "The remaining notes are on the crystal's structure and ground state.", "In our tests on oxides, the gap in r²SCAN with a U missed measured ones by 0.5 eV on average, and was about as often too wide as too narrow.", "r²SCAN+U can choose the wrong magnetic order, or give one to a crystal that really has none."], "caution": "Some of these results are doubtful; see the notes after them.", "structure": {"origin_choice": 2, "cell": {"a": 7.235, "c": 14.729}, "sites": [["Mg", "4b", 0.75, 0.25, 0], ["Cr", "4c", 0.25, 0.25, 0.0693], ["Si", "16g", 0.0103, 0.5888, 0.1443], ["O", "8f", 0.5579, 0.4421, 0.25], ["O", "16g", 0.0002, 0.1909, 0.8757], ["O", "16g", 0.0178, 0.6648, 0.4253]], "relaxed_in": "r²SCAN+U (U = 1 eV on Cr)", "starting_structure": "a calculated one from the Materials Project"}, "values": {"electron_mass_mₑ": 0.64, "electron_masses_by_direction_mₑ": {"in the ab plane": 0.67, "along c": 0.61}, "electron_density_of_states_mass_mₑ": 0.63, "effective_density_of_conduction_states_at_300_K_per_cm3": 1.3e+19, "conduction_bottom_at": "Γ", "distance_to_the_next_conduction_band_of_its_spin_eV": 0.23, "hole_mass_mₑ": "over 50", "hole_masses_by_direction_mₑ": {"in the ab plane": "over 50", "along c": "over 50"}, "hole_density_of_states_mass_mₑ": "over 50", "valence_top_at": "X", "distance_to_the_next_valence_band_of_its_spin_eV": 0.0}, "ground_state": {"method": "r²SCAN+U", "program": "dft", "energy_above_hull_meV_per_atom": 55, "magnetic_order": "antiferromagnetic", "kind_of_order_is_decided_in_this_method": false}, "notes_on_the_results": {"notes": ["The valence band comes within 0.02 eV of its top at Γ too.", "Holes, whose edge lies at X: 300 mₑ in the ab plane and 560 along c, with a harmonic mean of 360. Their band comes within 0.02 eV of that edge at Γ, where the gap counts as direct. Their density-of-states mass, with all bands and valleys, is 51 mₑ. Two bands of one spin meet at the edge, to within 5 meV.", "A check of the slopes at some points suggests that the interpolation makes the holes about 10% too heavy.", "The remaining notes are on the crystal's structure and ground state.", "The lowest calculated mixture of competing phases rests on the fitted energy of Cr, with which that metal's compounds are usually off by 0.1 eV for each of its atoms, and seldom by over 0.3. Alloys and other metal-rich compounds of Cr are left out in r²SCAN+U, and one of them might lower the mixture.", "The magnetic order is undecided, since the lowest states are too close to rank with confidence.", "The gap depends on the order: in r²SCAN+U and on the same k-points, another state, with a net moment of 2.0 μB per formula unit, has a gap that is 0.12 eV narrower."], "on_the_method": {"known_error": "We have no test on magnets or on bands as narrow as its holes', whose masses depend strongly on the functional and the U, and whose real carriers often hop as small polarons."}}, "run_times": {"this_property": ["r²SCAN+U single point with band energies, 6 runs (64 atoms, 75 k-points, spin-polarised): from 46 s (bands at 15 k-points) to 12 min (bands at 320 k-points) on 16 vCPUs, summing to 30 min.", "BoltzTraP2, band interpolation and Boltzmann transport (64 atoms, 24 bands, 126 irreducible k-points): 6 s on 4 vCPUs (AMD EPYC).", "Together these used 8.1 vCPU-hours."]}}